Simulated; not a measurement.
{"formula": "PdCu6Ge2", "space_group": "Immm", "property": "electric field gradients and quadrupole couplings", "method": {"name": "r²SCAN", "program": "our DFT code", "known_error": "In our tests on 74 crystals, 83 quadrupole couplings of various elements lay typically 10% from the measured ones, and within 25% four times in five, though small ones can be far off."}, "notes": ["The gradients are for atoms at rest. Vzz is the tensor's principal value of largest size. A coupling is the size of eQVzz/h, for the isotope's tabulated quadrupole moment Q (Stone, IAEA, INDC(NDS)-0833, 2021). A site's number counts its element's sites in the structure's order.", "The gradient at Pd is what is left of large parts that cancel. In our repeats of gradients over 0.3 × 10²¹ V/m² that passed our other checks, our DFT code's and VASP's sizes differed by over a quarter at 3 of 36 sites of Pd and 12 of 55 of Pt."], "caution": "Some of these results are doubtful; see the notes after them.", "structure": {"cell": {"a": 4.017, "b": 4.935, "c": 12.012}, "sites": [["Pd", "2a", 0, 0, 0], ["Cu", "4i", 0, 0, 0.215], ["Cu", "8l", 0, 0.2572, 0.3953], ["Ge", "4j", 0.5, 0, 0.3556]], "relaxed_in": "r²SCAN", "starting_structure": "a calculated one from the Alexandria database"}, "values": {"sites": {"Pd": {"Vzz_1e21_V_per_m2": 4.88, "asymmetry": 0.74, "isotope": "105Pd", "quadrupole_coupling_size_MHz": 77.9, "highest_NQR_line_MHz": 21.5}, "Cu1": {"Vzz_1e21_V_per_m2": -4.06, "asymmetry": 0.28, "Vzz_axis": "along c (towards a neighbouring Pd)", "isotope": "63Cu", "quadrupole_coupling_size_MHz": 21.6, "highest_NQR_line_MHz": 11.0}, "Cu2": {"Vzz_1e21_V_per_m2": -2.71, "asymmetry": 0.37, "Vzz_axis": "at 32° to its shortest bond (to Cu)", "isotope": "63Cu", "quadrupole_coupling_size_MHz": 14.4, "highest_NQR_line_MHz": 7.37}, "Ge": {"Vzz_1e21_V_per_m2": 11.6, "asymmetry": 0.86, "isotope": "73Ge", "quadrupole_coupling_size_MHz": 54.8, "highest_NQR_line_MHz": 8.57}}}, "ground_state": {"method": "r²SCAN", "program": "our DFT code", "energy_above_hull_meV_per_atom": 109, "magnetic_order": "none"}, "notes_on_the_results": {"notes": ["By Löwdin's projections, Cu1's d orbitals hold 9.76 electrons, and dxy + dx²−y² − (dxz + dyz)/2 − dz² is 0.00, with z along the axis of Vzz; Cu2's d orbitals hold 9.75 electrons, and dxy + dx²−y² − (dxz + dyz)/2 − dz² is +0.01, with z along the axis of Vzz. These counts move charge from anions to cations, so they compare only between sites with like neighbours, and to about 0.03 electron. A positive imbalance makes Vzz more positive, but uneven p orbitals, which aren't counted, often outweigh it.", "At Pd and Ge, a coarser mesh of k-points may change the gradient by up to a quarter, or by 0.04 × 10²¹ V/m² where it is small.", "Where the asymmetry is near 1, Vzz's sign and axis say little."]}, "run_times": {"this_property": ["Our DFT code, r²SCAN single point with electric field gradients, 2 runs (9 atoms): 43 s (1,536 k-points) and 64 s (3,840 k-points) on 16 vCPUs (Intel Xeon).", "Our DFT code, r²SCAN single point (9 atoms, 768 k-points): 34 s on 4 vCPUs (AMD EPYC).", "Together these used 31 vCPU-minutes."]}}